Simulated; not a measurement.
{"formula": "Mg6MnFeO8", "space_group": "P4/mmm", "property": "band gap", "method": {"name": "HSE06, without phonons or spin–orbit coupling", "program": "dft", "known_error": "In our tests on 44 magnetic insulators of 3d metals, HSE06 missed the measured gap, mostly an edge of absorption, by 0.7 eV on average, and was usually too wide."}, "notes": ["Excitations within a partly filled d shell can absorb light far below this gap.", "The remaining notes are on the crystal's structure and ground state.", "r²SCAN+U can choose the wrong magnetic order, or give one to a crystal that really has none."], "caution": "The crystal's structure or ground state is in some doubt; see the notes after the results.", "values": {"band_gap_eV": 2.86, "gap_type": null, "least_direct_gap_eV": null, "sizes_of_the_largest_moments_within_atomic_spheres_μB": {"Mn": 4.17, "Fe": 3.4}}, "structure": {"cell": {"a": 4.283, "c": 8.477}, "sites": [["Mg", "1a", 0, 0, 0], ["Mg", "1b", 0, 0, 0.5], ["Mg", "4i", 0, 0.5, 0.2528], ["Mn", "1c", 0.5, 0.5, 0], ["Fe", "1d", 0.5, 0.5, 0.5], ["O", "2e", 0, 0.5, 0.5], ["O", "2f", 0, 0.5, 0], ["O", "2g", 0, 0, 0.2493], ["O", "2h", 0.5, 0.5, 0.2554]], "relaxed_in": "r²SCAN+U (U = 1.7 eV on Mn and 2.5 eV on Fe)", "starting_structure": "a calculated one from the Materials Project"}, "ground_state": {"method": "r²SCAN+U", "program": "dft", "energy_above_hull_meV_per_atom": 27, "band_gap_eV": 2.49, "magnetic_order": "antiferromagnetic", "kind_of_order_is_decided_in_this_method": false}, "notes_on_the_results": {"notes": ["Whether the gap is direct is left open, since the calculated cell, of 32 atoms, is nearly 16 copies of a smaller one, whose bands it folds together.", "The remaining notes are on the crystal's structure and ground state.", "The lowest calculated mixture of competing phases rests on the fitted energy of Fe, with which that metal's compounds are usually off by 0.1 eV for each of its atoms, and seldom by over 0.3. Alloys and other metal-rich compounds of Fe are left out in r²SCAN+U, and one of them might lower the mixture.", "The magnetic order is undecided, since a last start reached a state below the one that is given, and no other orders were tried there.", "Relaxed from bonds that are long and short in turn from ion to ion, which the starting structure's symmetry forbids, the crystal reaches a state with opposed spins that lies 5.9 meV per Mn or Fe atom below the state that is given, with a gap of about 2.7 eV. That shifts atoms by up to 0.07 Å, and the gain includes any tilts or other moves that come with it. So it would distort, and the values are the undistorted crystal's."]}, "run_times": {"this_property": ["HSE06 single point, 2 runs (32 atoms, 32 k-points, spin-polarised): 38 to 55 s each on 16 vCPUs (AMD EPYC).", "PBEsol+U single point, 2 runs (32 atoms, 8 k-points, spin-polarised): 8 to 9 s each on 4 vCPUs (AMD EPYC).", "PBEsol+U search for the lowest filling of the orbitals (32 atoms, 8 k-points, spin-polarised, light settings): 54 s on 4 vCPUs (AMD EPYC).", "Together these used 30 vCPU-minutes."]}}